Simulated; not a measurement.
{"property": "migration barrier of a dopant or an impurity", "host": "ZrO2", "host_structure": "monoclinic", "guest": "Zn", "defect": "interstitial Zn", "charge": 0, "unpaired_electrons": 0, "choice_of_charge": "A rough first look in r²SCAN tried the charges +2 and 0. This one was taken as the lowest of those over part of the gap. It needn't be the stable one at a given Fermi level.", "definition": "The highest point of the lowest path that was found on which the guest can travel without end in at least one direction, counted from the defect's lowest form (a form is a relaxed local minimum), at a fixed charge and spin. As for diffusion in equilibrium, the path needn't pass through that form, though a guest that starts there has to get out of it first. The guest may take a host atom's site while that atom stays beside it (within 3.3 Å for the lowest form, unless the path has a lower one, and about 4.7 Å on the way, or 0.3 Å more in the larger cell). It leaves out the energy to form the defect, and any trapping at others.", "method": "Plane-wave PAW DFT in our DFT code, on the host's r²SCAN lattice, with the supercell fixed and all atoms free. Forms were relaxed from many starts and joined by climbing-image elastic bands, in r²SCAN at 420 eV, in 96 sites with one mean-value k-point. The search then went on from its low forms and hops in 240 sites with the Γ point. In all it took 138 relaxations and 85 bands in r²SCAN. r²SCAN's barrier is from single points on the deciding structures, at 520 eV with one mean-value k-point. HSE06's adds to each of those the change from r²SCAN to HSE06 in the 96-site cell, where both relaxed the forms and the bands. HSE06 had no search of its own. The barrier has no spin polarisation. Single points at 420 eV, with the searches' k-points, then tested the lowest form and the highest saddle against r²SCAN's triplet and, if that lay under 2.5 eV above, against a start with opposite spins. Warnings about magnetism can come from those. There is no zero-point, thermal, spin–orbit or added dispersion term.", "known_errors": "Against measured barriers of interstitials, r²SCAN missed 13 in covalent semiconductors, mostly silicon, by 0.11 eV on average (at worst 0.75 too low); 5 of H, Li and He in TiO₂, SnO₂ and In₂O₃ by 0.42 eV on average (at worst 1.15 too low); and 10 loosely measured ones, most in nitrides, by 0.43 eV on average (at worst 1.15 too low). HSE06 did about as well. None was of a halogen or in HfO₂, ZrO₂ or Al₂O₃, and a measured barrier can include trapping or be along a harder direction. The search can miss a lower form or path. A second one, with other random starts and twice the effort, moved 3 of 97 barriers by over 0.1 eV. VASP, on the same structures, came within 0.02 eV of 18 r²SCAN barriers of closed-shell defects in hosts with a gap, on average, and 0.11 at worst.", "migration_barrier_eV": {"r2SCAN": 2.67, "HSE06": 2.65}, "r2SCAN_barrier_is_for_travel": "at least along [0 1 0], by a path that became the lowest only with the final single points", "directions": {"about": "These are r²SCAN's as relaxed, and those by extent count from form A. Directions and planes are in the conventional cell, and stand for their equivalents, which together may span more dimensions than one path does. All but the lowest had a lighter search, and so are upper bounds.", "r2SCAN_barriers_by_extent_of_travel_eV": {"within the (1 0 0) plane": 2.67, "in all three dimensions": 2.82}}, "path": {"about": "Structures and energies here are r²SCAN's as relaxed, before the final single points, and energies count from form A. A letter stands for all of a form's copies by symmetry, and a hop may be taken either way. Up to five of the lowest forms are listed, with those on the path. Other atoms than those named may lie well off their sites.", "forms": {"A": {"r2SCAN_energy_eV": 0.0, "is": "Zn between the sites. Nearest to the guest are 2 O at 1.92 to 1.97 Å and 2 O at 2.29 to 2.30 Å."}, "B": {"r2SCAN_energy_eV": 0.83, "is": "Zn between the sites. Nearest to the guest are 4 O at 2.08 to 2.24 Å and 2 Zr at 2.52 to 2.59 Å."}, "C": {"r2SCAN_energy_eV": 1.44, "is": "Zn 0.8 Å from a site of Zr, with a displaced Zr atom 2.5 Å from it. Nearest to the guest are 3 O at 1.94 to 1.96 Å."}, "D": {"r2SCAN_energy_eV": 2.03, "is": "Zn between the sites. Nearest to the guest are 3 O at 1.92 to 2.07 Å."}, "E": {"r2SCAN_energy_eV": 2.54, "is": "Zn between the sites. Nearest to the guest are 4 O at 1.93 to 2.22 Å."}}, "hops": [{"hop": 1, "between": ["A", "C"], "largest_moves": "Zn by 2.3 Å and Zr by 1.7 Å", "r2SCAN_energies_along_it_eV": [0.0, 0.45, 1.81, 2.05, 2.23, 2.68, 1.67, 1.44], "is_the_highest": true, "its_moments_or_occupations_change_on_the_way": true}, {"hop": 2, "between": ["C", "B"], "largest_moves": "Zn by 2.8 Å, Zr by 1.4 Å and O by 1.3 Å", "r2SCAN_energies_along_it_eV": [1.44, 1.8, 2.47, 2.66, 2.62, 2.55, 2.07, 1.13, 0.83]}, {"hop": 3, "between": ["B", "A"], "largest_moves": "Zn by 1.3 Å and O by 1.1 Å", "r2SCAN_energies_along_it_eV": [0.83, 0.85, 0.83, 0.48, 0.11, 0.0]}], "a_sequence_of_hops_that_repeats": [1, 2, 3], "at_the_highest_saddle": "Nearest to the guest are 2 O at 1.83 Å and 1 O at 2.12 Å.", "in_HSE06": "Its value is from another path than this one, which comes close in r²SCAN."}, "r2SCAN_as_relaxed_by_sites_in_the_supercell_eV": {"96": 2.63, "240": 2.67, "96, for the larger cell's form and saddle": 2.7}, "structures": {"about": "The cells are the host's r²SCAN ones. The atoms are those within 4.5 Å of the guest, in Å from it, as r²SCAN relaxed them. The saddle needn't lie beside the lowest form.", "space_group": "P2_1/c (14)", "conventional_cell_ang": [[5.154, 0.0, 0.0], [0.0, 5.226, 0.0], [-0.872, 0.0, 5.259]], "supercell_ang": [[-3.41, 10.451, -10.518], [3.41, 10.451, 10.518], [14.59, 0.0, 5.259]], "lowest_form": ["Zn 0.00 0.00 0.00", "O 1.21 -1.48 -0.09", "O 0.93 1.24 -1.22", "O -1.71 -1.20 0.95", "O -1.08 -1.12 -1.69", "Zr -1.04 0.46 2.32", "Zr -0.55 2.58 -0.23", "O 0.76 -0.64 2.53", "Zr 2.61 0.03 -0.87", "O 0.14 2.13 1.74", "Zr -2.73 0.03 -0.70", "Zr -0.57 -2.74 -0.33", "O -2.34 1.56 0.75", "O -1.60 1.54 -1.96", "Zr -0.03 0.47 -3.03", "O 1.71 -0.66 -2.71", "Zr 1.98 -2.17 1.87", "O 3.08 1.49 0.63", "O 0.25 -3.29 1.55", "O 3.56 -1.05 0.85", "O 1.20 3.71 -0.02", "Zr 1.95 3.08 1.88", "O -3.97 -1.52 -0.04", "O -2.09 -1.12 3.55", "O 0.67 -4.15 -1.06", "Zr -3.25 -2.18 1.92", "O -0.23 1.08 4.24", "O 1.15 1.94 -3.76", "O -3.46 -0.64 -2.64", "O 3.58 1.56 -2.02", "O -2.11 -3.81 0.66", "O 2.62 1.56 3.27", "O -1.67 -3.67 -1.97"], "highest_saddle": ["Zn 0.00 0.00 0.00", "O 1.24 -1.26 0.47", "O -1.08 1.46 -0.24", "O -1.52 -1.41 -0.46", "O 1.91 0.77 -1.20", "O 1.35 1.57 1.37", "Zr -2.58 0.12 0.77", "Zr -0.35 -2.43 1.20", "Zr 2.73 0.09 0.74", "Zr 0.96 -0.04 -2.76", "O -1.47 1.27 2.40", "Zr -0.35 2.84 1.17", "O 1.34 -1.93 -2.22", "O -0.58 1.29 -2.98", "O -2.08 -1.37 2.24", "O -0.89 -1.29 -3.27", "O -3.33 0.83 -1.18", "O 0.39 -1.86 3.11", "Zr -2.16 2.33 -1.92", "Zr -0.79 -0.29 3.71", "Zr -2.02 -2.81 -1.90", "O -0.95 -3.95 -0.29", "O 3.78 -1.42 -0.53", "O 1.39 -3.65 1.49", "O -1.48 3.88 -0.52", "O 3.33 -1.36 2.15", "O 0.97 0.79 4.02", "O 1.30 3.43 -2.22", "Zr 3.08 2.39 -1.91", "O -3.78 1.68 1.46", "O 0.87 4.29 0.42", "O 4.22 1.30 -0.31", "O -4.32 -0.96 0.43"]}, "warnings_in_any_run_including_those_set_aside": {"cutoff_below_recommended": "The cutoff of 420 eV is below the recommended 500 eV.", "changed_orbitals": "An atom's p, d or f electrons moved to other orbitals or atoms between two SCF runs.", "neb_end_point": "The first end point is at least 0.814 eV higher than another geometry on the same side of the energy maximum, so the barrier from this end point is underestimated.", "neb_electronic_states": "The barrier may be based on energies from two different electronic states.", "lost_moment": "An atom or the cell lost its initial magnetic moment.", "gap_may_close": "The band gap may be spurious or overestimated because this calculation uses exact exchange with too few k-points."}, "run_times": ["a first look at one charge, with several r²SCAN relaxations side by side, in our DFT code (97 atoms): 290 s on 16 vCPUs (AMD EPYC).", "a stretch of the search, which is many r²SCAN relaxations and elastic bands, in our DFT code, 4 runs (97 to 241 atoms): 864 to 6,379 s each on 16 vCPUs (AMD EPYC).", "r²SCAN single point, in our DFT code, 2 runs (97 atoms): 22 to 26 s each on 16 vCPUs (AMD EPYC).", "r²SCAN single point, at the higher cutoff and on the finer mesh, in our DFT code, 5 runs (241 atoms): 73 to 92 s each on 16 vCPUs (AMD EPYC).", "relaxations in r²SCAN and then in HSE06, in our DFT code (97 atoms): 133 s on 16 vCPUs (AMD EPYC).", "elastic bands in r²SCAN and then in HSE06, with their ends' relaxations, in our DFT code, 4 runs (97 atoms): 853 to 1,635 s each on 16 vCPUs (AMD EPYC).", "HSE06 single point, in our DFT code (97 atoms): 89 s on 16 vCPUs (AMD EPYC).", "r²SCAN single points that test a closed shell against spin-polarised states, in our DFT code (241 atoms): 411 s on 16 vCPUs (AMD EPYC).", "r²SCAN and HSE06 single points that test a closed shell against spin-polarised states, in our DFT code, 2 runs (97 atoms): 463 to 594 s each on 16 vCPUs (AMD EPYC)."]}